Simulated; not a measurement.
{"formula": "SrMn2O4", "space_group": "Pmmn", "property": "Bader charges", "method": {"name": "r²SCAN+U (U = 1.7 eV on Mn), with Bader's analysis of the density", "program": "our DFT code", "known_error": "In our tests on over 100 crystals, our DFT code's and VASP's mean charges of an element differed by 0.01 e in the median, and by about 0.3 e at most, in perchlorates, where our DFT code's match a calculation with all the electrons."}, "notes": ["A Bader charge is not an oxidation state: in a salt it's usually smaller, and in an alloy it also counts how the atoms share the space.", "Our own script averages the atoms' charges, and gives any maximum of the density on a bond between two like atoms of a non-metal or metalloid to those atoms.", "The remaining notes are on the crystal's structure and ground state.", "In our tests on oxides, the gap in r²SCAN with a U missed measured ones by 0.5 eV on average, and was about as often too wide as too narrow.", "r²SCAN+U can choose the wrong magnetic order, or give one to a crystal that really has none."], "caution": "The crystal's structure or ground state is in some doubt; see the notes after the results.", "values": {"mean_charges_e": {"Sr": 1.64, "Mn": 1.77, "O": -1.29}, "mean_basin_volumes_Å3": {"Sr": 18.0, "Mn": 8.3, "O": 14.6}}, "structure": {"origin_choice": 2, "cell": {"a": 5.649, "b": 11.562, "c": 5.702}, "sites": [["Sr", "2a", 0.25, 0.25, 0.1733], ["Sr", "2b", 0.25, 0.75, 0.3928], ["Mn", "4c", 0, 0, 0], ["Mn", "4e", 0.25, 0.0099, 0.5227], ["O", "4e", 0.25, 0.0941, 0.8715], ["O", "4e", 0.25, 0.5905, 0.1235], ["O", "8g", 0.0012, 0.5983, 0.6166]], "relaxed_in": "r²SCAN+U (U = 1.7 eV on Mn)", "starting_structure": "a guess, made by putting other elements into another crystal's structure, and relaxing or resizing it with learned potentials"}, "ground_state": {"method": "r²SCAN+U", "program": "our DFT code", "energy_above_hull_meV_per_atom": 9, "magnetic_order": "antiferromagnetic"}, "notes_on_the_results": {"notes": ["The remaining notes are on the crystal's structure and ground state.", "In its magnetic order, a distortion shifts atoms by up to 0.09 Å, which is averaged out in the structure that is given."]}, "run_times": {"this_property": ["Our DFT code, r²SCAN+U single point with Bader charges (28 atoms, 120 k-points, spin-polarised): 66 s on 16 vCPUs (AMD EPYC)."]}}